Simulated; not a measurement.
{"formula": "SrTeS3", "space_group": "Pnma", "property": "effective masses", "method": {"name": "r²SCAN+rVV10 without spin–orbit coupling or phonons, as the bare bands' conductivity masses, averaged over each edge's carriers at 300 K", "program": "The DFT code and BoltzTraP2 26.3.1", "known_error": "In our tests against HSE06 with spin–orbit coupling, r²SCAN's mean masses were 8% off for the electrons of 12 semiconductors and 13% off for the holes of nine, which were mostly too light."}, "notes": ["A carrier's mass is the harmonic mean over directions.", "The distance to the next band is the least at one k-point, among the states within 0.1 eV of the edge.", "Spin–orbit coupling on its heavy atoms can change the masses markedly.", "Coordinates of k are in the reciprocal axes of the conventional cell.", "The remaining notes are on the crystal's structure and ground state.", "The gap in r²SCAN+rVV10 is typically 20 to 30% too narrow, by our tests."], "caution": "The crystal's structure or ground state is in some doubt; see the notes after the results.", "structure": {"cell": {"a": 7.373, "b": 6.905, "c": 10.352}, "sites": [["Sr", "4c", 0.2346, 0.25, 0.0916], ["Te", "4c", 0.4615, 0.25, 0.7584], ["S", "4c", 0.1077, 0.25, 0.5396], ["S", "8d", 0.1153, 0.5147, 0.8414]], "relaxed_in": "r²SCAN+rVV10", "starting_structure": "a calculated one from the Open Quantum Materials Database"}, "values": {"electron_mass_mₑ": 0.8, "electron_masses_by_direction_mₑ": {"along b": 0.43, "along c": 0.92, "along a": 3.0}, "electron_density_of_states_mass_mₑ": 2.2, "effective_density_of_conduction_states_at_300_K_per_cm3": 8.3e+19, "conduction_bottom_at": "near k = (0.13, 0, 0.5)", "distance_to_the_next_conduction_band_eV": 0.0, "hole_mass_mₑ": 0.83, "hole_masses_by_direction_mₑ": {"along c": 0.56, "along b": 0.65, "along a": 3.4}, "hole_density_of_states_mass_mₑ": 1.6, "effective_density_of_valence_states_at_300_K_per_cm3": 5e+19, "valence_top_at": "near k = (0, 0.42, 0)", "distance_to_the_next_valence_band_eV": 0.0}, "ground_state": {"method": "r²SCAN+rVV10", "program": "dft", "energy_above_hull_meV_per_atom": 41, "magnetic_order": "none"}, "notes_on_the_results": {"notes": ["The remaining notes are on the crystal's structure and ground state.", "The crystal lies 41 meV per atom above another structure of this formula, one built by analogy with a form of SrSnS₃, in space group P2_12_12_1."]}, "run_times": {"this_property": ["r²SCAN+rVV10 single point with band energies, 6 runs (20 atoms, 24 k-points): from 9 s (bands at 26 k-points) to 42 s (bands at 320 k-points) on 16 vCPUs (AMD EPYC), summing to 2.6 min.", "r²SCAN+rVV10 single point with band energies (20 atoms, 24 k-points, bands at 2 k-points): 14 s on 4 vCPUs (AMD EPYC).", "BoltzTraP2, band interpolation and Boltzmann transport (20 atoms, 8 bands, 652 irreducible k-points): 11 s on 4 vCPUs (AMD EPYC).", "Together these used 43 vCPU-minutes."]}}